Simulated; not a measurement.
{"formula": "CoSc7Cl12", "space_group": "R-3", "property": "Seebeck coefficient against doping and temperature", "of": {"carriers": "holes"}, "method": {"name": "Boltzmann equation at a constant relaxation time, on HSE06's bands with spin–orbit coupling, as our own script fitted them to its levels and r²SCAN's", "program": "The DFT code and BoltzTraP2 26.3.1", "known_error": "In our tests on 16 doped crystals with gaps under 1 eV in r²SCAN, it missed 66 measured coefficients by 20 μV/K in the median, and nine in ten by under 70."}, "notes": ["BoltzTraP2 interpolated the bands from 116 k-points that symmetry leaves distinct, and misses further points near the edges by about 2 meV.", "Each mass is that of one parabolic band with as many holes and the same conductivity or Seebeck coefficient. Those are of the holes alone, and count the undoped crystal's own among them.", "The values without an axis are for grains of all orientations side by side.", "While one sign of carrier conducts, the coefficient depends on how the relaxation time changes with energy, and not on its length. The second set of values has scattering in proportion to the density of states, which in doped crystals missed measurements by more, nearly always falling short, and sometimes had the wrong sign.", "The highest power factor is sought among the dopings of 10¹⁷ to 10²¹ per cm³ that give the coefficient the carriers' own sign, and leave the Fermi level within 0.5 eV of the gap.", "Doping only moves the Fermi level in the static crystal's bands, which is crude at 10²¹ per cm³. Phonon drag and polarons are left out, and whether the crystal can be so doped or so heated isn't calculated."], "caution": "Some of these results are doubtful; see the notes after them.", "values": {"net_doping_per_cm3": [1e+18, 1e+19, 1e+20, 1e+21], "seebeck_coefficient_microvolt_per_K": {"300 K": [709, 511, 313, 116], "600 K": [481, 523, 363, 164], "900 K": [329, 338, 348, 188]}, "seebeck_coefficient_with_scattering_by_density_of_states_microvolt_per_K": {"300 K": [677, 479, 281, 87], "600 K": [546, 522, 346, 152], "900 K": [387, 388, 358, 188]}, "seebeck_coefficient_by_axis_microvolt_per_K": {"a": {"300 K": [710, 512, 314, 115], "600 K": [535, 533, 362, 163], "900 K": [380, 382, 359, 187]}, "c": {"300 K": [706, 507, 310, 117], "600 K": [324, 490, 364, 167], "900 K": [191, 215, 315, 190]}}, "conductivity_over_relaxation_time_1e18_per_ohm_m_s": {"300 K": [0.01, 0.1, 1.0, 8.7], "600 K": [0.036, 0.08, 0.67, 5.9], "900 K": [0.29, 0.31, 0.61, 4.4]}, "conductivity_over_relaxation_time_by_axis_1e18_per_ohm_m_s": {"a": {"300 K": [0.012, 0.12, 1.2, 10], "600 K": [0.04, 0.092, 0.79, 6.8], "900 K": [0.32, 0.34, 0.7, 5.2]}, "c": {"300 K": [0.0069, 0.069, 0.68, 5.7], "600 K": [0.027, 0.054, 0.45, 3.9], "900 K": [0.24, 0.25, 0.43, 3.0]}}, "undoped_seebeck_coefficient_microvolt_per_K": {"600 K": 458, "900 K": 327}, "undoped_seebeck_coefficient_with_scattering_by_density_of_states_microvolt_per_K": {"600 K": 540, "900 K": 387}, "undoped_seebeck_coefficient_by_axis_microvolt_per_K": {"a": {"600 K": 523, "900 K": 379}, "c": {"600 K": 276, "900 K": 188}}, "undoped_conductivity_over_relaxation_time_1e18_per_ohm_m_s": {"600 K": 0.032, "900 K": 0.29}, "undoped_conductivity_over_relaxation_time_by_axis_1e18_per_ohm_m_s": {"a": {"600 K": 0.036, "900 K": 0.32}, "c": {"600 K": 0.026, "900 K": 0.23}}, "undoped_carriers_of_each_sign_per_cm3": {"600 K": 4.1e+18, "900 K": 5.1e+19}, "fermi_level_below_the_valence_band_top_eV": {"300 K": [-0.16, -0.1, -0.04, 0.04], "600 K": [-0.29, -0.25, -0.13, 0.0], "900 K": [-0.29, -0.29, -0.23, -0.05]}, "conductivity_mass_in_electron_masses": {"300 K": [2.7, 2.7, 2.8, 3.2], "600 K": [4.1, 4.1, 4.2, 4.8], "900 K": [5.7, 5.7, 5.7, 6.4]}, "seebeck_mass_in_electron_masses": {"300 K": [5.3, 5.3, 5.2, 4.3], "600 K": [3.9, 3.9, 3.9, 3.5], "900 K": [3.2, 3.2, 3.2, 2.9]}, "highest_power_factor_over_relaxation_time_1e10_W_per_m_K2_s": {"300 K": 15, "600 K": 16, "900 K": 16}, "doping_at_that_power_factor_per_cm3": {"300 K": 4e+20, "600 K": 7e+20, "900 K": 9e+20}, "seebeck_coefficient_at_that_power_factor_microvolt_per_K": {"300 K": 184, "600 K": 194, "900 K": 198}, "gap_of_these_bands_eV": 0.65}, "structure": {"cell": {"a": 13.233, "c": 9.245}, "sites": [["Co", "3a", 0, 0, 0], ["Sc", "3b", 0, 0, 0.5], ["Sc", "18f", 0.0433, 0.1657, 0.8555], ["Cl", "18f", 0.0215, 0.5857, 0.6557], ["Cl", "18f", 0.047, 0.17, 0.338]], "relaxed_in": "r²SCAN", "starting_structure": "a calculated one from the Materials Project"}, "ground_state": {"method": "r²SCAN", "program": "dft", "energy_above_hull_meV_per_atom": 0, "magnetic_order": "none"}, "notes_on_the_results": {"notes": ["The bands are r²SCAN's, corrected by a fit to HSE06's own levels at 34 k-points. Near the edges the fit misses a point that is left out of it by about 4 meV, on average.", "The bands have a gap of 0.65 eV, against a gap of 0.23 eV in r²SCAN with spin–orbit coupling. HSE06 was made self-consistent on a thin k-mesh, which can widen a narrow gap by about 0.05 eV.", "Within 0.3 eV of their top, the valence bands have maxima at Γ (one valley), at Γ (one valley, 0.02 eV lower), at the zone-boundary point k = (0, 1, 0.5) (one valley, 0.08 eV lower), at the zone-boundary point k = (0.5, 0.5, 0) (3 valleys, 0.12 eV lower) and further off at other points. Here k is in the reciprocal axes of the conventional cell. Valleys with a barrier of under 15 meV between them count as one.", "The undoped crystal's own electrons and holes change the coefficient by 10 μV/K or more up to 10¹⁹ per cm³ at 600 K and up to 10²⁰ at 900 K, and the second set's often at heavier doping and lower temperature too. Those values hang on the gap, and on giving electrons and holes the same relaxation time.", "The undoped values hang on the gap, and the coefficient above all on the assumption that electrons and holes have the same relaxation time. At 300 K the gap is too wide for the sums to give them.", "The remaining notes are on the crystal's structure and ground state.", "In r²SCAN, a gap as narrow as this crystal's is often half the real one, or less."]}, "run_times": {"this_property": ["r²SCAN+SOC single point with band energies, 6 runs (20 atoms, 54 k-points): from 20 s (bands at 4 k-points) to 63 s (bands at 55 k-points) on 16 vCPUs (AMD EPYC), summing to 3.5 min.", "Gaussian-process model of a hybrid's correction to the bands, 3 runs: 1 s each on 4 vCPUs (AMD EPYC), summing to 3 s.", "HSE06+SOC single point with band energies, 3 runs (20 atoms, 2×2×2 k-mesh, light settings): from 1.9 min (bands at 9 k-points) to 2.1 min (bands at 12 k-points) on 32 vCPUs (AMD EPYC), summing to 6.1 min.", "BoltzTraP2, band interpolation and Boltzmann transport (20 atoms, 6 bands, 116 irreducible k-points): 3 s on 4 vCPUs (Intel Xeon).", "BoltzTraP2, band interpolation and search for valleys (20 atoms, 6 bands, 116 irreducible k-points): 2 s on 4 vCPUs (Intel Xeon).", "Together these used 4.2 vCPU-hours."]}}